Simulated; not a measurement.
{"formula": "Ni5Zn", "space_group": "Cmmm", "property": "relaxed structure and formation energy", "method": {"name": "r²SCAN", "program": "dft", "known_error": "On magnetic metals in our tests, it missed measured formation enthalpies by 0.08 eV per atom and volumes by 2% on average. Its competing phases and elements may have used any of our builds. Put on one zero, their energies agreed within 0.13 meV per atom in nine of ten, but about one magnetic run in fifty ended in another state."}, "notes": ["A learned potential took the relaxation's first steps, and DFT finished it. No distortion of lower symmetry was looked for, except any that an order of spins or orbitals brings, so the crystal may be unstable against one.", "The hull is built from a list of measured and predicted phases of these elements, in the same method. Most of those were relaxed by a learned potential and then loosely by DFT, which in a few left the potential's cell as it was.", "In our tests the cohesive energies of 22 transition metals missed by 0.4 eV per atom on average, and a compound carries its elements' errors in proportion.", "The states at the Fermi level are averaged over about 0.1 eV.", "A label such as Ni1 counts that element's sites, in the structure's order.", "The formation energy is relative to ferromagnetic fcc Ni and hcp Zn.", "Our list of phases has no other structure of this formula, so none was compared.", "r²SCAN can give a metal moments that are too large, or that the real one lacks, and can choose the wrong order."], "values": {"formation_energy_eV_per_atom": -0.068, "energy_above_hull_meV_per_atom": 17, "cohesive_energy_eV_per_atom": 4.19, "band_gap_eV": 0.0, "states_at_fermi_level_per_eV_per_atom": 0.96, "unenhanced_sommerfeld_coefficient_mJ_per_K2_per_mol_of_atoms": 2.27, "density_g_per_cm3": 9.16, "volume_Å3_per_atom": 10.84, "magnetic_order": "ferromagnetic", "kind_of_order_is_decided_in_this_method": true, "net_moment_μB_per_formula_unit": 2.76, "dimensions_of_bonding": 3, "is_polar": false, "nearest_neighbours_Å": {"Ni–Ni": 2.44, "Ni–Zn": 2.49}, "neighbours": {"Ni1": "4 Zn at 2.49 Å and 8 Ni at 2.50 Å [cuboctahedron]", "Ni2": "10 Ni at 2.44 to 2.50 Å and 2 Zn at 2.50 Å [cuboctahedron]", "Ni3": "10 Ni (4 at 2.45, 4 at 2.49 and 2 at 2.50 Å) and 2 Zn at 2.50 Å [cuboctahedron]", "Zn": "12 Ni (4 at 2.49 and 8 at 2.50 Å) [cuboctahedron]"}, "shortest_distances_of_other_pairs_Å": {"Zn–Zn": 3.51}, "lowest_mixture_of_other_formulas": [{"formula": "Ni", "share_of_atoms": 0.667}, {"formula": "NiZn", "space_group": "P4/mmm", "share_of_atoms": 0.333, "formation_energy_eV_per_atom": -0.254, "structure_is_from": "the Materials Project"}], "energy_above_that_mixture_meV_per_atom": 17}, "structure": {"cell": {"a": 3.515, "b": 10.533, "c": 3.514}, "sites": [["Ni", "2a", 0, 0, 0], ["Ni", "4i", 0, 0.3307, 0], ["Ni", "4j", 0, 0.1692, 0.5], ["Zn", "2c", 0.5, 0, 0.5]], "relaxed_in": "r²SCAN", "before_relaxation": {"source": "a calculated one from the Alexandria database", "space_group": "Cmmm", "cell": {"a": 3.555, "b": 10.714, "c": 3.537}, "sites": [["Ni", "2a", 0, 0, 0], ["Ni", "4i", 0, 0.3302, 0], ["Ni", "4j", 0, 0.1689, 0.5], ["Zn", "2c", 0.5, 0, 0.5]]}}, "notes_on_the_results": {"notes": ["The relaxed crystal is itself among the listed phases, one from Alexandria."]}, "run_times": {"relaxation_and_ground_state": ["The learned potential PET-OMat, first guess at the structure, which DFT may not use (6 atoms): 10 s on 4 vCPUs (AMD EPYC).", "r²SCAN single point, 12 runs (6 atoms): from 7 s (672 k-points, light settings) to 33 s (1,344 k-points, spin-polarised) on 4 vCPUs (AMD EPYC), summing to 3.6 min.", "r²SCAN single point, 21 runs (12 atoms, spin-polarised): from 8 s (384 k-points, light settings) to 22 s (378 k-points, light settings) on 16 vCPUs, summing to 5.0 min.", "r²SCAN relaxation, 3 runs (spin-polarised): from 12 s (6 atoms, 576 k-points, 5 steps) to 18 s (12 atoms, 324 k-points, 5 steps) on 16 vCPUs (AMD EPYC), summing to 46 s.", "r²SCAN single point with band energies (6 atoms, 1,344 k-points, bands at 532 k-points, spin-polarised): 20 s on 16 vCPUs (AMD EPYC).", "Together these used 1.9 vCPU-hours."]}}